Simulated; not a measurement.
{"formula": "AgGa(SeO4)2", "space_group": "C2/m", "property": "relaxed structure and formation energy", "method": {"name": "r²SCAN", "program": "dft", "known_error": "On oxides and halides in our tests, it missed measured formation enthalpies by 0.07 eV per atom and volumes by 1% on average. Its competing phases and elements may have used one too. Put on one zero, their energies agreed within 0.13 meV per atom in nine of ten, but about one magnetic run in fifty ended in another state."}, "notes": ["The hull is built from a list of measured and predicted phases of these elements, in the same method. Most of those were relaxed by a learned potential and then loosely by DFT, which in a few left the potential's cell as it was.", "In our tests the cohesive energies of 22 transition metals missed by 0.4 eV per atom on average, and a compound carries its elements' errors in proportion.", "A label such as O1 counts that element's sites, in the structure's order.", "Through its 6 O, Ag shares edges with 2 Ga, and corners with 6 Se. Through its 6 O, Ga shares edges with 2 Ag, and corners with 6 Se. Through its 4 O, Se shares corners with 3 Ag and 3 Ga.", "The formation energy is relative to fcc Ag, α-Ga, trigonal Se and O₂ molecules.", "Our list of phases has no other structure of this formula, so none was compared.", "r²SCAN puts Cu's and Ag's filled d levels too high, so such a compound's gap is typically 0.8 to 1.5 eV too narrow, and can close."], "structure": {"cell": {"a": 8.141, "b": 5.401, "c": 7.264, "beta": 87.43}, "sites": [["Ag", "2a", 0, 0, 0], ["Ga", "2c", 0, 0, 0.5], ["Se", "4i", 0.365, 0, 0.2829], ["O", "4i", 0.2361, 0, 0.4649], ["O", "4i", 0.2873, 0, 0.083], ["O", "8j", 0.0144, 0.2518, 0.699]], "relaxed_in": "r²SCAN", "before_relaxation": {"source": "a calculated one, made by putting other elements into a structure from the Materials Project or the Crystallography Open Database and relaxing it with the learned potential PET-OMat", "space_group": "C2/m", "cell": {"a": 8.408, "b": 5.487, "c": 7.527, "beta": 91.11}, "sites": [["Ag", "2a", 0, 0, 0], ["Ga", "2c", 0, 0, 0.5], ["Se", "4i", 0.3506, 0, 0.2894], ["O", "4i", 0.2316, 0, 0.4664], ["O", "4i", 0.2638, 0, 0.092], ["O", "8j", 0.028, 0.2521, 0.6953]]}}, "values": {"formation_energy_eV_per_atom": -0.898, "energy_above_hull_meV_per_atom": 0, "cohesive_energy_eV_per_atom": 3.69, "band_gap_eV": 1.83, "gap_is_direct": false, "least_direct_gap_eV": 1.97, "density_g_per_cm3": 4.82, "volume_Å3_per_atom": 13.29, "magnetic_order": "none", "dimensions_of_bonding": 3, "is_polar": false, "nearest_neighbours_Å": {"Se–O": 1.61, "Ga–O": 1.93, "Ag–O": 2.44}, "neighbours": {"Ag": "6 O (2 at 2.44 and 4 at 2.57 Å)", "Ga": "6 O (2 at 1.93 and 4 at 1.99 Å) [GaO₆ octahedron, angles 86 to 94°]", "Se": "4 O (1 at 1.61, 1 at 1.65 and 2 at 1.67 Å) [SeO₄ tetrahedron, angles 107 to 117°]", "O1": "1 Se at 1.65 Å and 1 Ga at 1.93 Å (Se–O–Ga 134°)", "O2": "1 Se at 1.61 Å and 1 Ag at 2.44 Å (Se–O–Ag 130°)", "O3": "1 Se at 1.67 Å, 1 Ga at 1.99 Å (Se–O–Ga 131°) and 1 Ag at 2.57 Å"}, "shortest_distances_of_other_pairs_Å": {"Ag–Ga": 3.63}, "lowest_mixture_of_other_formulas": [{"formula": "Ga2(SeO4)3", "space_group": "R-3", "share_of_atoms": 0.708, "formation_energy_eV_per_atom": -1.039, "structure_is_by_analogy": true}, {"formula": "Ag2SeO4", "space_group": "Fddd", "share_of_atoms": 0.292, "formation_energy_eV_per_atom": -0.54, "structure_is_from": "the Materials Project"}], "energy_above_that_mixture_meV_per_atom": -5}, "notes_on_the_results": {"notes": ["DFT reaches this structure both by itself and after a learned potential has taken the relaxation's first steps. No distortion of lower symmetry was looked for, except any that an order of spins or orbitals brings, so the crystal may be unstable against one.", "The relaxed crystal is itself among the listed phases, one built by analogy with a form of AgGaS₂O₈.", "No moments survive from a start with parallel spins.", "The band gap is indirect, from a point near k = (0.29, 0.56, 0.39) to Γ. The least direct gap lies at Γ. Here k is in the reciprocal axes of the conventional cell."]}, "run_times": {"relaxation_and_ground_state": ["The learned potential PET-MAD, first guess at the structure, which DFT may not use (12 atoms): 15 s on 4 vCPUs (AMD EPYC).", "r²SCAN single point, 3 runs (12 atoms): from 13 s (64 k-points, spin-polarised) to 19 s (240 k-points) on 4 vCPUs (AMD EPYC), summing to 45 s.", "r²SCAN relaxation, 3 runs (12 atoms): from 11 s (48 k-points, 2 steps) to 17 s (48 k-points, 7 steps) on 4 vCPUs (AMD EPYC), summing to 42 s.", "r²SCAN single point with band energies (12 atoms, 64 k-points, bands at 130 k-points): 8 s on 16 vCPUs (AMD EPYC).", "r²SCAN single point with band energies, 2 runs (12 atoms, 64 k-points): 11 s (bands at 15 k-points) and 14 s (bands at 28 k-points) on 4 vCPUs (AMD EPYC).", "Together these used 11 vCPU-minutes."]}}